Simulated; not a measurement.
{"formula": "Mn3Ni12Si", "space_group": "P4/mmm", "property": "relaxed structure and formation energy", "method": {"name": "r²SCAN", "program": "dft", "known_error": "On magnetic metals in our tests, it missed measured formation enthalpies by 0.08 eV per atom and volumes by 2% on average. Its competing phases and elements may have used any of our builds. Put on one zero, their energies agreed within 0.13 meV per atom in nine of ten, but about one magnetic run in fifty ended in another state."}, "notes": ["A learned potential took the relaxation's first steps, and DFT finished it. No distortion of lower symmetry was looked for, except any that an order of spins or orbitals brings, so the crystal may be unstable against one.", "The hull is built from a list of measured and predicted phases of these elements, in the same method. Most of those were relaxed by a learned potential and then loosely by DFT, which in a few left the potential's cell as it was.", "In our tests the cohesive energies of 22 transition metals missed by 0.4 eV per atom on average, and a compound carries its elements' errors in proportion.", "The states at the Fermi level are averaged over about 0.1 eV.", "A label such as Mn1 counts that element's sites, in the structure's order.", "The formation energy is relative to antiferromagnetic δ-Mn (lower in r²SCAN than its usual form), ferromagnetic fcc Ni and diamond Si.", "Our list of phases has no other structure of this formula, so none was compared.", "r²SCAN can give a metal moments that are too large, or that the real one lacks, and can choose the wrong order."], "structure": {"cell": {"a": 3.539, "c": 14.038}, "sites": [["Mn", "1a", 0, 0, 0], ["Mn", "2g", 0, 0, 0.2527], ["Ni", "1c", 0.5, 0.5, 0], ["Ni", "1d", 0.5, 0.5, 0.5], ["Ni", "2h", 0.5, 0.5, 0.2546], ["Ni", "4i", 0, 0.5, 0.1268], ["Ni", "4i", 0, 0.5, 0.3812], ["Si", "1b", 0, 0, 0.5]], "relaxed_in": "r²SCAN", "before_relaxation": {"source": "a calculated one from the Alexandria database", "space_group": "P4/mmm", "cell": {"a": 3.557, "c": 14.167}, "sites": [["Mn", "1a", 0, 0, 0], ["Mn", "2g", 0, 0, 0.2525], ["Ni", "1c", 0.5, 0.5, 0], ["Ni", "1d", 0.5, 0.5, 0.5], ["Ni", "2h", 0.5, 0.5, 0.254], ["Ni", "4i", 0, 0.5, 0.1265], ["Ni", "4i", 0, 0.5, 0.3803], ["Si", "1b", 0, 0, 0.5]]}}, "values": {"formation_energy_eV_per_atom": -0.257, "energy_above_hull_meV_per_atom": 4, "cohesive_energy_eV_per_atom": 4.64, "band_gap_eV": 0.0, "states_at_fermi_level_per_eV_per_atom": 0.52, "unenhanced_sommerfeld_coefficient_mJ_per_K2_per_mol_of_atoms": 1.24, "density_g_per_cm3": 8.47, "volume_Å3_per_atom": 10.99, "magnetic_order": "ferromagnetic", "kind_of_order_is_decided_in_this_method": true, "net_moment_μB_per_formula_unit": 17.31, "dimensions_of_bonding": 3, "is_polar": false, "nearest_neighbours_Å": {"Ni–Ni": 2.43, "Ni–Si": 2.43, "Mn–Ni": 2.5}, "neighbours": {"Mn1 and Mn2": "12 Ni at 2.50 to 2.53 Å [cuboctahedron]", "Ni1, Ni3 and Ni4": "4 Mn at 2.50 to 2.51 Å and 8 Ni at 2.50 to 2.52 Å [cuboctahedron]", "Ni2": "8 Ni at 2.43 Å and 4 Si at 2.50 Å [cuboctahedron]", "Ni5": "8 Ni (2 at 2.43, 4 at 2.50 and 2 at 2.51 Å), 2 Si at 2.43 Å and 2 Mn at 2.53 Å [cuboctahedron]", "Si": "12 Ni (8 at 2.43 and 4 at 2.50 Å) [cuboctahedron]"}, "shortest_distances_of_other_pairs_Å": {"Mn–Si": 3.47, "Mn–Mn": 3.54, "Si–Si": 3.54}, "lowest_mixture_of_other_formulas": [{"formula": "MnNi3", "space_group": "Pm-3m", "share_of_atoms": 0.75, "formation_energy_eV_per_atom": -0.203, "structure_is_from": "the Materials Project"}, {"formula": "Ni3Si", "space_group": "Pm-3m", "share_of_atoms": 0.25, "formation_energy_eV_per_atom": -0.437, "structure_is_from": "the Materials Project"}], "energy_above_that_mixture_meV_per_atom": 4}, "notes_on_the_results": {"notes": ["The relaxed crystal is itself among the listed phases, one from Alexandria."]}, "run_times": {"relaxation_and_ground_state": ["The learned potential PET-OMat, first guess at the structure, which DFT may not use (16 atoms): 9 s on 4 vCPUs (AMD EPYC).", "r²SCAN single point, 4 runs (16 atoms, spin-polarised): from 13 s (50 k-points) to 32 s (256 k-points, light settings) on 4 vCPUs (AMD EPYC), summing to 88 s.", "r²SCAN single point, 15 runs (spin-polarised): from 18 s (32 atoms, 128 k-points, light settings) to 2.0 min (32 atoms, 676 k-points) on 16 vCPUs, summing to 11 min.", "r²SCAN relaxation, 2 runs (spin-polarised, 5 steps): 26 s (16 atoms, 256 k-points) and 2.0 min (32 atoms, 676 k-points) on 16 vCPUs.", "r²SCAN single point with band energies (16 atoms, 1,352 k-points, bands at 141 k-points, spin-polarised): 63 s on 16 vCPUs (AMD EPYC).", "Together these used 4.1 vCPU-hours."]}}